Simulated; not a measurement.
{"material": "amorphous Nd₀.₆Sc₀.₄O₁.₅ on GaN", "family": "amorphous insulators on GaN and silicon carbide", "design": {"channel": "GaN", "host": "Nd", "guest": "Sc", "share": 0.4, "nitrogen": 0}, "what": "one periodic stack of amorphous Nd₀.₆Sc₀.₄O₁.₅ and GaN(0001), with two interfaces", "formula": "Ga120Nd24Sc16H18N120O69", "method": "Quenched from the melt with the learned potential PET-MAD, and partly relaxed in r²SCAN (our DFT code) with the channel's inner planes held. The barriers use this stack's line-up, HSE06 edges for the channel, and dielectric-dependent PBE0 edges for the vibrating glass. The channel is two mirrored halves, whose backs are capped with hydrogen and face each other across a gap.", "check_against_measurements": {"summary": "Barriers for holes were compared with 18 photoemission values from three groups, mostly of simple oxides on GaN. A change of insulator within one group's values was 0.63 eV off, against 1.03 eV for predicting no change, but among the metal oxides alone it was hardly better than predicting no change. Barriers for electrons failed the same check (1.6 eV off, no better than no change), and oxynitrides, the interface's own dipole and the other properties are unchecked.", "properties": {"barrier for holes": {"bar": "missed, with an error in a change of 0.63 eV, where 0.5 was allowed and predicting no change gives 1.03", "least_change_taken_as_resolved": "0.65 eV"}}, "failed": {"barrier for electrons": "an error in a change of 1.63 eV, against a bar of 0.50 and 1.60 for predicting no change"}}, "known_limit": "Against 12 measured cases on GaN and SiC, ten of this method's conduction edges were within about 0.8 eV, as often high as low. MgO's was about 3 eV too low, and that of an oxide of Al and Ti 1.5 eV too high. So a change in the barrier for electrons between insulators was no better than predicting none. Where our DFT code holds a lanthanide's 4f shell in the core, it uses pslibrary's PAW files with an added f projector. That projector was set by agreement with VASP, so a repeat in VASP isn't wholly independent.", "caveats": ["The learned potential treated Nd as La. DFT has Nd with its 4f shell in the core, so the edges leave out any 4f levels.", "By our own rule, a cell is partly crystallised if its cations' strongest Bragg peak is over half a perfect crystal's. Glassy ones have 0.15 to 0.4 of it, and some lie between.", "The hybrid's gaps of these glasses can miss those of real films by about 2 eV either way. Silica's is 9.9 eV against a measured 8.9 (Afanas'ev and Stesmans, 2000), and MgO's barriers on GaN are 2.3 eV for holes and 0.1 for electrons, against a measured 1.2 and 2.8 (Supardan and colleagues, 2019)."], "quench_ps": 13.8, "partly_crystallised": false, "strongest_bragg_peak_of_the_cations": 0.279, "barriers_ev": {"electrons": 1.912, "holes": 0.242}, "r2scan_gap_at_one_k_point_ev": 1.901, "largest_force_left_ev_angstrom": 0.465, "structure_from_learned_potential": {"lattice_angstrom": [[9.567, 5.524, 0.0], [-9.567, 5.524, 0.0], [0.0, 0.0, 46.159]], "sites_fractional": [["Ga", 0.0009, 0.5026, 0.6099], ["Ga", 0.1726, 0.832, 0.6092], ["Ga", 0.0008, 0.0005, 0.5975], ["Ga", 0.1616, 0.3296, 0.6076], ["Ga", 0.3342, 0.6654, 0.6096], ["Ga", 0.3304, 0.1653, 0.6072], ["Ga", 0.5069, 0.5024, 0.6074], ["Ga", 0.6635, 0.8301, 0.6092], ["Ga", 0.5002, 0.9967, 0.6102], ["Ga", 0.6696, 0.3368, 0.609], ["Ga", 0.8336, 0.6661, 0.6087], ["Ga", 0.8315, 0.1685, 0.5989], ["N", 0.1672, 0.6644, 0.5944], ["N", 0.3358, 0.9996, 0.5945], ["N", 0.1662, 0.1683, 0.5919], ["N", 0.3327, 0.4966, 0.5952], ["N", 0.4999, 0.832, 0.5944], ["N", 0.5007, 0.3315, 0.5943], ["N", 0.6712, 0.6708, 0.5933], ["N", 0.8314, 0.9995, 0.5937], ["N", 0.6635, 0.166, 0.594], ["N", 0.8358, 0.5014, 0.5941], ["N", 0.0033, 0.8336, 0.5944], ["N", 0.9988, 0.3361, 0.5934], ["Ga", 0.1672, 0.6662, 0.5522], ["Ga", 0.3337, 0.9994, 0.5522], ["Ga", 0.1696, 0.1696, 0.5498], ["Ga", 0.3342, 0.5008, 0.5523], ["Ga", 0.4992, 0.8329, 0.5522], ["Ga", 0.5005, 0.3336, 0.5519], ["Ga", 0.6673, 0.667, 0.5515], ["Ga", 0.8305, 0.9978, 0.5495], ["Ga", 0.6628, 0.1665, 0.5509], ["Ga", 0.8338, 0.4998, 0.552], ["Ga", 0.0006, 0.8297, 0.5508], ["Ga", 0.0023, 0.3367, 0.5506], ["N", 0.0, 0.5, 0.5377], ["N", 0.1667, 0.8333, 0.5377], ["N", 0.0, 0.0, 0.5377], ["N", 0.1667, 0.3333, 0.5377], ["N", 0.3333, 0.6667, 0.5377], ["N", 0.3333, 0.1667, 0.5377], ["N", 0.5, 0.5, 0.5377], ["N", 0.6667, 0.8333, 0.5377], ["N", 0.5, 0.0, 0.5377], ["N", 0.6667, 0.3333, 0.5377], ["N", 0.8333, 0.6667, 0.5377], ["N", 0.8333, 0.1667, 0.5377], ["Ga", 0.0, 0.5, 0.4953], ["Ga", 0.1667, 0.8333, 0.4953], ["Ga", 0.0, 0.0, 0.4953], ["Ga", 0.1667, 0.3333, 0.4953], ["Ga", 0.3333, 0.6667, 0.4953], ["Ga", 0.3333, 0.1667, 0.4953], ["Ga", 0.5, 0.5, 0.4953], ["Ga", 0.6667, 0.8333, 0.4953], ["Ga", 0.5, 0.0, 0.4953], ["Ga", 0.6667, 0.3333, 0.4953], ["Ga", 0.8333, 0.6667, 0.4953], ["Ga", 0.8333, 0.1667, 0.4953], ["N", 0.1667, 0.6667, 0.4815], ["N", 0.3333, 1.0, 0.4815], ["N", 0.1667, 0.1667, 0.4815], ["N", 0.3333, 0.5, 0.4815], ["N", 0.5, 0.8333, 0.4815], ["N", 0.5, 0.3333, 0.4815], ["N", 0.6667, 0.6667, 0.4815], ["N", 0.8333, 1.0, 0.4815], ["N", 0.6667, 0.1667, 0.4815], ["N", 0.8333, 0.5, 0.4815], ["N", 0.0, 0.8333, 0.4815], ["N", 1.0, 0.3333, 0.4815], ["Ga", 0.1667, 0.6667, 0.4391], ["Ga", 0.3333, 1.0, 0.4391], ["Ga", 0.1667, 0.1667, 0.4391], ["Ga", 0.3333, 0.5, 0.4391], ["Ga", 0.5, 0.8333, 0.4391], ["Ga", 0.5, 0.3333, 0.4391], ["Ga", 0.6667, 0.6667, 0.4391], ["Ga", 0.8333, 1.0, 0.4391], ["Ga", 0.6667, 0.1667, 0.4391], ["Ga", 0.8333, 0.5, 0.4391], ["Ga", 0.0, 0.8333, 0.4391], ["Ga", 1.0, 0.3333, 0.4391], ["N", 0.0, 0.5, 0.4252], ["N", 0.1667, 0.8333, 0.4252], ["N", 0.0, 0.0, 0.4252], ["N", 0.1667, 0.3333, 0.4252], ["N", 0.3333, 0.6667, 0.4252], ["N", 0.3333, 0.1667, 0.4252], ["N", 0.5, 0.5, 0.4252], ["N", 0.6667, 0.8333, 0.4252], ["N", 0.5, 0.0, 0.4252], ["N", 0.6667, 0.3333, 0.4252], ["N", 0.8333, 0.6667, 0.4252], ["N", 0.8333, 0.1667, 0.4252], ["Ga", 0.0, 0.5, 0.3828], ["Ga", 0.1667, 0.8333, 0.3828], ["Ga", 0.0, 0.0, 0.3828], ["Ga", 0.1667, 0.3333, 0.3828], ["Ga", 0.3333, 0.6667, 0.3828], ["Ga", 0.3333, 0.1667, 0.3828], ["Ga", 0.5, 0.5, 0.3828], ["Ga", 0.6667, 0.8333, 0.3828], ["Ga", 0.5, 0.0, 0.3828], ["Ga", 0.6667, 0.3333, 0.3828], ["Ga", 0.8333, 0.6667, 0.3828], ["Ga", 0.8333, 0.1667, 0.3828], ["N", 0.1667, 0.6667, 0.3689], ["N", 0.3333, 1.0, 0.3689], ["N", 0.1667, 0.1667, 0.3689], ["N", 0.3333, 0.5, 0.3689], ["N", 0.5, 0.8333, 0.3689], ["N", 0.5, 0.3333, 0.3689], ["N", 0.6667, 0.6667, 0.3689], ["N", 0.8333, 1.0, 0.3689], ["N", 0.6667, 0.1667, 0.3689], ["N", 0.8333, 0.5, 0.3689], ["N", 0.0, 0.8333, 0.3689], ["N", 1.0, 0.3333, 0.3689], ["H", 0.3333, 1.0, 0.3468], ["H", 0.1667, 0.1667, 0.3468], ["H", 0.3333, 0.5, 0.3468], ["H", 0.5, 0.8333, 0.3468], ["H", 0.6667, 0.6667, 0.3468], ["H", 0.6667, 0.1667, 0.3468], ["H", 0.8333, 0.5, 0.3468], ["H", 0.0, 0.8333, 0.3468], ["H", 1.0, 0.3333, 0.3468], ["Ga", 0.9977, 0.5019, 0.9997], ["Ga", 0.1646, 0.8379, 0.9974], ["Ga", 0.0009, 0.9997, 0.9998], ["Ga", 0.167, 0.3279, 0.0114], ["Ga", 0.3233, 0.6599, 0.9995], ["Ga", 0.3359, 0.1655, 0.9993], ["Ga", 0.4969, 0.5026, 0.0007], ["Ga", 0.6784, 0.8308, 0.9991], ["Ga", 0.4953, 0.9859, 0.9987], ["Ga", 0.6611, 0.3292, 0.9997], ["Ga", 0.8335, 0.6616, 0.0007], ["Ga", 0.8301, 0.1624, 0.9979], ["N", 0.1624, 0.6691, 0.0133], ["N", 0.3349, 0.9983, 0.013], ["N", 0.1693, 0.162, 0.0155], ["N", 0.3304, 0.4996, 0.0156], ["N", 0.5014, 0.8216, 0.0126], ["N", 0.4986, 0.335, 0.0138], ["N", 0.6675, 0.6628, 0.0142], ["N", 0.8343, 0.0013, 0.0139], ["N", 0.6625, 0.1607, 0.012], ["N", 0.8296, 0.4921, 0.0144], ["N", 0.9979, 0.8324, 0.0137], ["N", 0.9985, 0.3317, 0.0131], ["Ga", 0.1662, 0.6679, 0.0558], ["Ga", 0.3336, 0.9992, 0.0556], ["Ga", 0.1672, 0.1627, 0.0579], ["Ga", 0.3361, 0.5032, 0.058], ["Ga", 0.5008, 0.832, 0.0555], ["Ga", 0.5, 0.3335, 0.0561], ["Ga", 0.6674, 0.6669, 0.0564], ["Ga", 0.8333, 0.0001, 0.0561], ["Ga", 0.6656, 0.1655, 0.0553], ["Ga", 0.8324, 0.499, 0.0564], ["Ga", 0.0003, 0.833, 0.0559], ["Ga", 0.9964, 0.3332, 0.057], ["N", 0.0, 0.5, 0.0701], ["N", 0.1667, 0.8333, 0.0701], ["N", 0.0, 0.0, 0.0701], ["N", 0.1667, 0.3333, 0.0701], ["N", 0.3333, 0.6667, 0.0701], ["N", 0.3333, 0.1667, 0.0701], ["N", 0.5, 0.5, 0.0701], ["N", 0.6667, 0.8333, 0.0701], ["N", 0.5, 0.0, 0.0701], ["N", 0.6667, 0.3333, 0.0701], ["N", 0.8333, 0.6667, 0.0701], ["N", 0.8333, 0.1667, 0.0701], ["Ga", 0.0, 0.5, 0.1125], ["Ga", 0.1667, 0.8333, 0.1125], ["Ga", 0.0, 0.0, 0.1125], ["Ga", 0.1667, 0.3333, 0.1125], ["Ga", 0.3333, 0.6667, 0.1125], ["Ga", 0.3333, 0.1667, 0.1125], ["Ga", 0.5, 0.5, 0.1125], ["Ga", 0.6667, 0.8333, 0.1125], ["Ga", 0.5, 0.0, 0.1125], ["Ga", 0.6667, 0.3333, 0.1125], ["Ga", 0.8333, 0.6667, 0.1125], ["Ga", 0.8333, 0.1667, 0.1125], ["N", 0.1667, 0.6667, 0.1264], ["N", 0.3333, 1.0, 0.1264], ["N", 0.1667, 0.1667, 0.1264], ["N", 0.3333, 0.5, 0.1264], ["N", 0.5, 0.8333, 0.1264], ["N", 0.5, 0.3333, 0.1264], ["N", 0.6667, 0.6667, 0.1264], ["N", 0.8333, 1.0, 0.1264], ["N", 0.6667, 0.1667, 0.1264], ["N", 0.8333, 0.5, 0.1264], ["N", 0.0, 0.8333, 0.1264], ["N", 1.0, 0.3333, 0.1264], ["Ga", 0.1667, 0.6667, 0.1688], ["Ga", 0.3333, 1.0, 0.1688], ["Ga", 0.1667, 0.1667, 0.1688], ["Ga", 0.3333, 0.5, 0.1688], ["Ga", 0.5, 0.8333, 0.1688], ["Ga", 0.5, 0.3333, 0.1688], ["Ga", 0.6667, 0.6667, 0.1688], ["Ga", 0.8333, 1.0, 0.1688], ["Ga", 0.6667, 0.1667, 0.1688], ["Ga", 0.8333, 0.5, 0.1688], ["Ga", 0.0, 0.8333, 0.1688], ["Ga", 1.0, 0.3333, 0.1688], ["N", 0.0, 0.5, 0.1827], ["N", 0.1667, 0.8333, 0.1827], ["N", 0.0, 0.0, 0.1827], ["N", 0.1667, 0.3333, 0.1827], ["N", 0.3333, 0.6667, 0.1827], ["N", 0.3333, 0.1667, 0.1827], ["N", 0.5, 0.5, 0.1827], ["N", 0.6667, 0.8333, 0.1827], ["N", 0.5, 0.0, 0.1827], ["N", 0.6667, 0.3333, 0.1827], ["N", 0.8333, 0.6667, 0.1827], ["N", 0.8333, 0.1667, 0.1827], ["Ga", 0.0, 0.5, 0.2251], ["Ga", 0.1667, 0.8333, 0.2251], ["Ga", 0.0, 0.0, 0.2251], ["Ga", 0.1667, 0.3333, 0.2251], ["Ga", 0.3333, 0.6667, 0.2251], ["Ga", 0.3333, 0.1667, 0.2251], ["Ga", 0.5, 0.5, 0.2251], ["Ga", 0.6667, 0.8333, 0.2251], ["Ga", 0.5, 0.0, 0.2251], ["Ga", 0.6667, 0.3333, 0.2251], ["Ga", 0.8333, 0.6667, 0.2251], ["Ga", 0.8333, 0.1667, 0.2251], ["N", 0.1667, 0.6667, 0.2389], ["N", 0.3333, 1.0, 0.2389], ["N", 0.1667, 0.1667, 0.2389], ["N", 0.3333, 0.5, 0.2389], ["N", 0.5, 0.8333, 0.2389], ["N", 0.5, 0.3333, 0.2389], ["N", 0.6667, 0.6667, 0.2389], ["N", 0.8333, 1.0, 0.2389], ["N", 0.6667, 0.1667, 0.2389], ["N", 0.8333, 0.5, 0.2389], ["N", 0.0, 0.8333, 0.2389], ["N", 1.0, 0.3333, 0.2389], ["H", 0.3333, 1.0, 0.261], ["H", 0.1667, 0.1667, 0.261], ["H", 0.3333, 0.5, 0.261], ["H", 0.5, 0.8333, 0.261], ["H", 0.6667, 0.6667, 0.261], ["H", 0.6667, 0.1667, 0.261], ["H", 0.8333, 0.5, 0.261], ["H", 0.0, 0.8333, 0.261], ["H", 1.0, 0.3333, 0.261], ["Nd", 0.4749, 0.175, 0.6754], ["O", 0.5318, 0.983, 0.7655], ["O", 0.4909, 0.9409, 0.9598], ["O", 0.5341, 0.1056, 0.8759], ["O", 0.4639, 0.8393, 0.8412], ["O", 0.7423, 0.3871, 0.8373], ["O", 0.1394, 0.076, 0.8595], ["Sc", 0.3631, 0.9309, 0.8653], ["Sc", 0.6861, 0.686, 0.6726], ["Nd", 0.6231, 0.8603, 0.7975], ["Nd", 0.1996, 0.705, 0.8056], ["O", 0.7906, 0.3239, 0.9056], ["Sc", 0.8355, 0.5018, 0.6727], ["O", 0.3444, 0.1887, 0.96], ["O", 0.1221, 0.2978, 0.6462], ["O", 0.288, 0.9485, 0.825], ["O", 0.4184, 0.5062, 0.8571], ["Sc", 0.3703, 0.6574, 0.8629], ["O", 0.8579, 0.8444, 0.6967], ["Nd", 0.0971, 0.3591, 0.9436], ["Sc", 0.2222, 0.1014, 0.8169], ["O", 0.6496, 0.516, 0.9135], ["O", 0.2442, 0.031, 0.7023], ["O", 0.2919, 0.1526, 0.6457], ["Nd", 0.9887, 0.484, 0.7413], ["O", 0.9894, 0.4871, 0.9592], ["O", 0.6934, 0.0082, 0.7055], ["Nd", 0.2203, 0.1956, 0.7368], ["O", 0.2014, 0.6898, 0.7553], ["O", 0.0436, 0.1778, 0.9127], ["O", 0.6857, 0.9729, 0.9122], ["O", 0.8423, 0.1695, 0.9577], ["O", 0.3347, 0.6667, 0.6494], ["O", 0.6754, 0.8415, 0.6486], ["O", 0.7233, 0.5566, 0.7011], ["O", 0.029, 0.1251, 0.7024], ["O", 0.9488, 0.6945, 0.8143], ["Sc", 0.8234, 0.4649, 0.9365], ["Sc", 0.9035, 0.7212, 0.7217], ["Nd", 0.5423, 0.1582, 0.8042], ["O", 0.4009, 0.3223, 0.7033], ["O", 0.3693, 0.2821, 0.9045], ["Sc", 0.4865, 0.3718, 0.9404], ["O", 0.6212, 0.4814, 0.7899], ["Nd", 0.3089, 0.9366, 0.7401], ["O", 0.4047, 0.6632, 0.7895], ["O", 0.5195, 0.6756, 0.6961], ["O", 0.2085, 0.8916, 0.8928], ["O", 0.0177, 0.9791, 0.806], ["Nd", 0.5549, 0.363, 0.8697], ["Nd", 0.335, 0.4457, 0.6729], ["O", 0.363, 0.4287, 0.7532], ["Sc", 0.8075, 0.7055, 0.9263], ["Nd", 0.5034, 0.7478, 0.9373], ["O", 0.8599, 0.5983, 0.7566], ["Nd", 0.7257, 0.0383, 0.8632], ["O", 0.5258, 0.1633, 0.7228], ["O", 0.6429, 0.326, 0.9587], ["O", 0.9483, 0.2487, 0.8527], ["O", 0.165, 0.8623, 0.9582], ["Nd", 0.5931, 0.4075, 0.7405], ["O", 0.2868, 0.6269, 0.9601], ["O", 0.7232, 0.8279, 0.9589], ["Nd", 0.1758, 0.2945, 0.8697], ["O", 0.3525, 0.8079, 0.7012], ["Sc", 0.681, 0.1411, 0.7393], ["O", 0.3827, 0.7721, 0.8975], ["Sc", 0.5305, 0.8586, 0.6765], ["O", 0.9918, 0.4632, 0.7934], ["O", 0.7151, 0.0914, 0.814], ["O", 0.8837, 0.1665, 0.7497], ["Sc", 0.8662, 0.0168, 0.9345], ["O", 0.5189, 0.0033, 0.6496], ["Nd", 0.1675, 0.7112, 0.9256], ["O", 0.84, 0.6342, 0.9619], ["O", 0.8268, 0.3509, 0.7041], ["O", 0.0136, 0.655, 0.6998], ["O", 0.7129, 0.3019, 0.7686], ["O", 0.9313, 0.6233, 0.9063], ["Sc", 0.1834, 0.6796, 0.6742], ["O", 0.8408, 0.6701, 0.6481], ["Nd", 0.1775, 0.0483, 0.9236], ["Sc", 0.8422, 0.9831, 0.7254], ["O", 0.168, 0.8247, 0.6488], ["O", 0.4223, 0.2558, 0.8306], ["O", 0.5331, 0.5215, 0.6466], ["O", 0.4698, 0.5163, 0.9614], ["O", 0.0222, 0.0401, 0.9616], ["Nd", 0.6092, 0.1218, 0.9283], ["O", 0.7582, 0.8707, 0.8406], ["O", 0.3316, 0.1343, 0.7738], ["O", 0.6864, 0.339, 0.6484], ["O", 0.1812, 0.5845, 0.8466], ["O", 0.1592, 0.4781, 0.7038], ["Nd", 0.3721, 0.6376, 0.7376], ["O", 0.777, 0.843, 0.7602], ["O", 0.1815, 0.2744, 0.8135], ["O", 0.0021, 0.4979, 0.6502], ["Nd", 0.0825, 0.9703, 0.6699], ["Sc", 0.9297, 0.8175, 0.7808], ["Nd", 0.9552, 0.2331, 0.801], ["O", 0.9039, 0.8858, 0.9059], ["Nd", 0.9518, 0.2668, 0.6803], ["O", 0.0549, 0.8851, 0.7467], ["Sc", 0.8104, 0.4944, 0.7989], ["Nd", 0.41, 0.4539, 0.8042], ["O", 0.1356, 0.4691, 0.9024], ["Nd", 0.9469, 0.4513, 0.868], ["Nd", 0.9551, 0.8595, 0.8546]]}, "structure_after_r2scan": {"lattice_angstrom": [[9.567, 5.524, 0.0], [-9.567, 5.524, 0.0], [0.0, 0.0, 46.159]], "sites_fractional": [["Ga", 0.9998, 0.5026, 0.6113], ["Ga", 0.1708, 0.8326, 0.6106], ["Ga", 0.0006, 0.0012, 0.5989], ["Ga", 0.164, 0.3337, 0.6092], ["Ga", 0.3317, 0.665, 0.6107], ["Ga", 0.3274, 0.1637, 0.6078], ["Ga", 0.504, 0.5024, 0.6087], ["Ga", 0.6606, 0.829, 0.6099], ["Ga", 0.4988, 0.9969, 0.6113], ["Ga", 0.6678, 0.3372, 0.6105], ["Ga", 0.8316, 0.6655, 0.6098], ["Ga", 0.8314, 0.1691, 0.6003], ["N", 0.1654, 0.6651, 0.5951], ["N", 0.3344, 0.9989, 0.5948], ["N", 0.1648, 0.1703, 0.5924], ["N", 0.3329, 0.4989, 0.5951], ["N", 0.4979, 0.8323, 0.595], ["N", 0.4987, 0.3315, 0.595], ["N", 0.6695, 0.67, 0.5939], ["N", 0.8302, 0.9992, 0.5941], ["N", 0.6632, 0.1668, 0.5947], ["N", 0.8343, 0.5009, 0.5949], ["N", 0.0015, 0.8333, 0.5949], ["N", 0.999, 0.3365, 0.5941], ["Ga", 0.1669, 0.6663, 0.5529], ["Ga", 0.3335, 0.9992, 0.5527], ["Ga", 0.1693, 0.1699, 0.5504], ["Ga", 0.3342, 0.5011, 0.5527], ["Ga", 0.4986, 0.8328, 0.5528], ["Ga", 0.5004, 0.3337, 0.5526], ["Ga", 0.667, 0.6668, 0.5522], ["Ga", 0.8304, 0.9979, 0.5502], ["Ga", 0.6627, 0.1666, 0.5517], ["Ga", 0.8337, 0.4997, 0.5528], ["Ga", 0.0004, 0.8298, 0.5515], ["Ga", 0.0024, 0.3368, 0.5514], ["N", 0.0, 0.5, 0.5377], ["N", 0.1667, 0.8333, 0.5377], ["N", 0.0, 0.0, 0.5377], ["N", 0.1667, 0.3333, 0.5377], ["N", 0.3333, 0.6667, 0.5377], ["N", 0.3333, 0.1667, 0.5377], ["N", 0.5, 0.5, 0.5377], ["N", 0.6667, 0.8333, 0.5377], ["N", 0.5, 0.0, 0.5377], ["N", 0.6667, 0.3333, 0.5377], ["N", 0.8333, 0.6667, 0.5377], ["N", 0.8333, 0.1667, 0.5377], ["Ga", 0.0, 0.5, 0.4953], ["Ga", 0.1667, 0.8333, 0.4953], ["Ga", 0.0, 0.0, 0.4953], ["Ga", 0.1667, 0.3333, 0.4953], ["Ga", 0.3333, 0.6667, 0.4953], ["Ga", 0.3333, 0.1667, 0.4953], ["Ga", 0.5, 0.5, 0.4953], ["Ga", 0.6667, 0.8333, 0.4953], ["Ga", 0.5, 0.0, 0.4953], ["Ga", 0.6667, 0.3333, 0.4953], ["Ga", 0.8333, 0.6667, 0.4953], ["Ga", 0.8333, 0.1667, 0.4953], ["N", 0.1667, 0.6667, 0.4815], ["N", 0.3333, 1.0, 0.4815], ["N", 0.1667, 0.1667, 0.4815], ["N", 0.3333, 0.5, 0.4815], ["N", 0.5, 0.8333, 0.4815], ["N", 0.5, 0.3333, 0.4815], ["N", 0.6667, 0.6667, 0.4815], ["N", 0.8333, 1.0, 0.4815], ["N", 0.6667, 0.1667, 0.4815], ["N", 0.8333, 0.5, 0.4815], ["N", 0.0, 0.8333, 0.4815], ["N", 1.0, 0.3333, 0.4815], ["Ga", 0.1667, 0.6667, 0.4391], ["Ga", 0.3333, 1.0, 0.4391], ["Ga", 0.1667, 0.1667, 0.4391], ["Ga", 0.3333, 0.5, 0.4391], ["Ga", 0.5, 0.8333, 0.4391], ["Ga", 0.5, 0.3333, 0.4391], ["Ga", 0.6667, 0.6667, 0.4391], ["Ga", 0.8333, 1.0, 0.4391], ["Ga", 0.6667, 0.1667, 0.4391], ["Ga", 0.8333, 0.5, 0.4391], ["Ga", 0.0, 0.8333, 0.4391], ["Ga", 1.0, 0.3333, 0.4391], ["N", 0.0, 0.5, 0.4252], ["N", 0.1667, 0.8333, 0.4252], ["N", 0.0, 0.0, 0.4252], ["N", 0.1667, 0.3333, 0.4252], ["N", 0.3333, 0.6667, 0.4252], ["N", 0.3333, 0.1667, 0.4252], ["N", 0.5, 0.5, 0.4252], ["N", 0.6667, 0.8333, 0.4252], ["N", 0.5, 0.0, 0.4252], ["N", 0.6667, 0.3333, 0.4252], ["N", 0.8333, 0.6667, 0.4252], ["N", 0.8333, 0.1667, 0.4252], ["Ga", 0.0, 0.5, 0.3828], ["Ga", 0.1667, 0.8333, 0.3828], ["Ga", 0.0, 0.0, 0.3828], ["Ga", 0.1667, 0.3333, 0.3828], ["Ga", 0.3333, 0.6667, 0.3828], ["Ga", 0.3333, 0.1667, 0.3828], ["Ga", 0.5, 0.5, 0.3828], ["Ga", 0.6667, 0.8333, 0.3828], ["Ga", 0.5, 0.0, 0.3828], ["Ga", 0.6667, 0.3333, 0.3828], ["Ga", 0.8333, 0.6667, 0.3828], ["Ga", 0.8333, 0.1667, 0.3828], ["N", 0.1667, 0.6667, 0.3689], ["N", 0.3333, 1.0, 0.3689], ["N", 0.1667, 0.1667, 0.3689], ["N", 0.3333, 0.5, 0.3689], ["N", 0.5, 0.8333, 0.3689], ["N", 0.5, 0.3333, 0.3689], ["N", 0.6667, 0.6667, 0.3689], ["N", 0.8333, 1.0, 0.3689], ["N", 0.6667, 0.1667, 0.3689], ["N", 0.8333, 0.5, 0.3689], ["N", 0.0, 0.8333, 0.3689], ["N", 1.0, 0.3333, 0.3689], ["H", 0.3333, 1.0, 0.3468], ["H", 0.1667, 0.1667, 0.3468], ["H", 0.3333, 0.5, 0.3468], ["H", 0.5, 0.8333, 0.3468], ["H", 0.6667, 0.6667, 0.3468], ["H", 0.6667, 0.1667, 0.3468], ["H", 0.8333, 0.5, 0.3468], ["H", 0.0, 0.8333, 0.3468], ["H", 1.0, 0.3333, 0.3468], ["Ga", 0.9985, 0.5042, 0.9988], ["Ga", 0.1657, 0.8398, 0.9965], ["Ga", 0.002, 0.0009, 0.9992], ["Ga", 0.1682, 0.3287, 0.0099], ["Ga", 0.3232, 0.6609, 0.9985], ["Ga", 0.3372, 0.168, 0.9989], ["Ga", 0.4996, 0.5063, 0.9996], ["Ga", 0.6804, 0.8338, 0.9985], ["Ga", 0.4969, 0.9882, 0.9984], ["Ga", 0.6627, 0.3309, 0.9988], ["Ga", 0.8341, 0.6633, 0.9997], ["Ga", 0.8329, 0.1655, 0.997], ["N", 0.1633, 0.6706, 0.0129], ["N", 0.3363, 0.0004, 0.0128], ["N", 0.1703, 0.1633, 0.0153], ["N", 0.3316, 0.5007, 0.0149], ["N", 0.5013, 0.8228, 0.0124], ["N", 0.5011, 0.3381, 0.0134], ["N", 0.6694, 0.6659, 0.014], ["N", 0.8362, 0.0042, 0.0136], ["N", 0.6648, 0.1629, 0.0119], ["N", 0.8307, 0.4941, 0.0139], ["N", 0.9986, 0.8333, 0.0133], ["N", 0.0005, 0.3341, 0.0126], ["Ga", 0.1663, 0.6682, 0.0553], ["Ga", 0.3336, 0.9994, 0.0552], ["Ga", 0.1672, 0.1631, 0.0574], ["Ga", 0.3361, 0.5032, 0.0573], ["Ga", 0.5008, 0.8319, 0.0551], ["Ga", 0.5005, 0.3341, 0.0556], ["Ga", 0.6677, 0.6672, 0.0559], ["Ga", 0.8334, 0.0005, 0.0556], ["Ga", 0.6658, 0.1658, 0.0549], ["Ga", 0.8324, 0.4992, 0.0559], ["Ga", 0.0002, 0.833, 0.0554], ["Ga", 0.9968, 0.3334, 0.0564], ["N", 0.0, 0.5, 0.0701], ["N", 0.1667, 0.8333, 0.0701], ["N", 0.0, 0.0, 0.0701], ["N", 0.1667, 0.3333, 0.0701], ["N", 0.3333, 0.6667, 0.0701], ["N", 0.3333, 0.1667, 0.0701], ["N", 0.5, 0.5, 0.0701], ["N", 0.6667, 0.8333, 0.0701], ["N", 0.5, 0.0, 0.0701], ["N", 0.6667, 0.3333, 0.0701], ["N", 0.8333, 0.6667, 0.0701], ["N", 0.8333, 0.1667, 0.0701], ["Ga", 0.0, 0.5, 0.1125], ["Ga", 0.1667, 0.8333, 0.1125], ["Ga", 0.0, 0.0, 0.1125], ["Ga", 0.1667, 0.3333, 0.1125], ["Ga", 0.3333, 0.6667, 0.1125], ["Ga", 0.3333, 0.1667, 0.1125], ["Ga", 0.5, 0.5, 0.1125], ["Ga", 0.6667, 0.8333, 0.1125], ["Ga", 0.5, 0.0, 0.1125], ["Ga", 0.6667, 0.3333, 0.1125], ["Ga", 0.8333, 0.6667, 0.1125], ["Ga", 0.8333, 0.1667, 0.1125], ["N", 0.1667, 0.6667, 0.1264], ["N", 0.3333, 1.0, 0.1264], ["N", 0.1667, 0.1667, 0.1264], ["N", 0.3333, 0.5, 0.1264], ["N", 0.5, 0.8333, 0.1264], ["N", 0.5, 0.3333, 0.1264], ["N", 0.6667, 0.6667, 0.1264], ["N", 0.8333, 1.0, 0.1264], ["N", 0.6667, 0.1667, 0.1264], ["N", 0.8333, 0.5, 0.1264], ["N", 0.0, 0.8333, 0.1264], ["N", 1.0, 0.3333, 0.1264], ["Ga", 0.1667, 0.6667, 0.1688], ["Ga", 0.3333, 1.0, 0.1688], ["Ga", 0.1667, 0.1667, 0.1688], ["Ga", 0.3333, 0.5, 0.1688], ["Ga", 0.5, 0.8333, 0.1688], ["Ga", 0.5, 0.3333, 0.1688], ["Ga", 0.6667, 0.6667, 0.1688], ["Ga", 0.8333, 1.0, 0.1688], ["Ga", 0.6667, 0.1667, 0.1688], ["Ga", 0.8333, 0.5, 0.1688], ["Ga", 0.0, 0.8333, 0.1688], ["Ga", 1.0, 0.3333, 0.1688], ["N", 0.0, 0.5, 0.1827], ["N", 0.1667, 0.8333, 0.1827], ["N", 0.0, 0.0, 0.1827], ["N", 0.1667, 0.3333, 0.1827], ["N", 0.3333, 0.6667, 0.1827], ["N", 0.3333, 0.1667, 0.1827], ["N", 0.5, 0.5, 0.1827], ["N", 0.6667, 0.8333, 0.1827], ["N", 0.5, 0.0, 0.1827], ["N", 0.6667, 0.3333, 0.1827], ["N", 0.8333, 0.6667, 0.1827], ["N", 0.8333, 0.1667, 0.1827], ["Ga", 0.0, 0.5, 0.2251], ["Ga", 0.1667, 0.8333, 0.2251], ["Ga", 0.0, 0.0, 0.2251], ["Ga", 0.1667, 0.3333, 0.2251], ["Ga", 0.3333, 0.6667, 0.2251], ["Ga", 0.3333, 0.1667, 0.2251], ["Ga", 0.5, 0.5, 0.2251], ["Ga", 0.6667, 0.8333, 0.2251], ["Ga", 0.5, 0.0, 0.2251], ["Ga", 0.6667, 0.3333, 0.2251], ["Ga", 0.8333, 0.6667, 0.2251], ["Ga", 0.8333, 0.1667, 0.2251], ["N", 0.1667, 0.6667, 0.2389], ["N", 0.3333, 1.0, 0.2389], ["N", 0.1667, 0.1667, 0.2389], ["N", 0.3333, 0.5, 0.2389], ["N", 0.5, 0.8333, 0.2389], ["N", 0.5, 0.3333, 0.2389], ["N", 0.6667, 0.6667, 0.2389], ["N", 0.8333, 1.0, 0.2389], ["N", 0.6667, 0.1667, 0.2389], ["N", 0.8333, 0.5, 0.2389], ["N", 0.0, 0.8333, 0.2389], ["N", 1.0, 0.3333, 0.2389], ["H", 0.3333, 1.0, 0.261], ["H", 0.1667, 0.1667, 0.261], ["H", 0.3333, 0.5, 0.261], ["H", 0.5, 0.8333, 0.261], ["H", 0.6667, 0.6667, 0.261], ["H", 0.6667, 0.1667, 0.261], ["H", 0.8333, 0.5, 0.261], ["H", 0.0, 0.8333, 0.261], ["H", 1.0, 0.3333, 0.261], ["Nd", 0.4679, 0.1767, 0.6754], ["O", 0.5527, 0.0138, 0.7649], ["O", 0.4981, 0.9476, 0.9597], ["O", 0.5384, 0.1131, 0.8789], ["O", 0.5005, 0.8671, 0.8456], ["O", 0.74, 0.3874, 0.8365], ["O", 0.1496, 0.0847, 0.8591], ["Sc", 0.3684, 0.9382, 0.8648], ["Sc", 0.6838, 0.6885, 0.6736], ["Nd", 0.6176, 0.8885, 0.7988], ["Nd", 0.1507, 0.7423, 0.8062], ["O", 0.7863, 0.3328, 0.902], ["Sc", 0.8346, 0.5011, 0.6743], ["O", 0.3443, 0.197, 0.96], ["O", 0.1374, 0.3188, 0.648], ["O", 0.3211, 0.9751, 0.824], ["O", 0.372, 0.5066, 0.8525], ["Sc", 0.3615, 0.675, 0.8606], ["O", 0.8522, 0.8488, 0.6957], ["Nd", 0.0947, 0.3726, 0.9406], ["Sc", 0.2375, 0.1144, 0.8181], ["O", 0.6567, 0.5119, 0.9122], ["O", 0.2513, 0.0345, 0.7055], ["O", 0.2809, 0.141, 0.6459], ["Nd", 0.9949, 0.5102, 0.7432], ["O", 0.9872, 0.4922, 0.9585], ["O", 0.7096, 0.0244, 0.706], ["Nd", 0.2149, 0.1936, 0.7376], ["O", 0.2111, 0.7187, 0.7582], ["O", 0.0497, 0.1857, 0.9121], ["O", 0.6954, 0.9814, 0.9106], ["O", 0.8462, 0.1779, 0.9567], ["O", 0.3243, 0.6605, 0.6503], ["O", 0.6689, 0.8404, 0.649], ["O", 0.7255, 0.5625, 0.704], ["O", 0.0412, 0.1349, 0.7013], ["O", 0.9223, 0.6892, 0.8208], ["Sc", 0.8222, 0.4683, 0.9343], ["Sc", 0.9035, 0.7325, 0.7215], ["Nd", 0.5556, 0.1899, 0.8015], ["O", 0.399, 0.3224, 0.7033], ["O", 0.3721, 0.2852, 0.9043], ["Sc", 0.4892, 0.3761, 0.9394], ["O", 0.6107, 0.4651, 0.7879], ["Nd", 0.344, 0.9592, 0.741], ["O", 0.4276, 0.673, 0.7897], ["O", 0.5198, 0.6818, 0.6982], ["O", 0.23, 0.9128, 0.8951], ["O", 0.0566, 0.9549, 0.8055], ["Nd", 0.5651, 0.3366, 0.872], ["Nd", 0.3409, 0.4622, 0.6765], ["O", 0.3486, 0.4303, 0.7525], ["Sc", 0.813, 0.7073, 0.9242], ["Nd", 0.5064, 0.7587, 0.9376], ["O", 0.89, 0.6455, 0.761], ["Nd", 0.7364, 0.0665, 0.8619], ["O", 0.5422, 0.1782, 0.7211], ["O", 0.6449, 0.3244, 0.9579], ["O", 0.9611, 0.2776, 0.8518], ["O", 0.1667, 0.8642, 0.9576], ["Nd", 0.5793, 0.4002, 0.7388], ["O", 0.2871, 0.6287, 0.9592], ["O", 0.725, 0.8373, 0.9586], ["Nd", 0.1743, 0.2977, 0.8679], ["O", 0.3639, 0.8206, 0.7027], ["Sc", 0.7068, 0.1685, 0.7374], ["O", 0.3839, 0.7675, 0.8989], ["Sc", 0.5467, 0.8771, 0.6796], ["O", 0.9972, 0.4882, 0.7959], ["O", 0.7208, 0.1233, 0.814], ["O", 0.91, 0.1923, 0.7496], ["Sc", 0.8732, 0.0226, 0.9332], ["O", 0.5138, 0.006, 0.6507], ["Nd", 0.1728, 0.7188, 0.9233], ["O", 0.8317, 0.6335, 0.961], ["O", 0.8382, 0.3633, 0.7062], ["O", 0.0168, 0.6654, 0.7016], ["O", 0.7388, 0.332, 0.7662], ["O", 0.9389, 0.632, 0.9055], ["Sc", 0.1914, 0.6911, 0.6765], ["O", 0.8334, 0.6648, 0.6491], ["Nd", 0.1823, 0.0585, 0.9232], ["Sc", 0.8603, 0.9934, 0.7273], ["O", 0.1644, 0.8258, 0.65], ["O", 0.431, 0.2723, 0.8313], ["O", 0.5253, 0.5231, 0.6476], ["O", 0.4801, 0.5273, 0.9603], ["O", 0.0251, 0.0447, 0.9614], ["Nd", 0.6243, 0.1266, 0.9282], ["O", 0.7953, 0.9223, 0.8368], ["O", 0.3492, 0.1474, 0.7714], ["O", 0.676, 0.3407, 0.6501], ["O", 0.1855, 0.6761, 0.8503], ["O", 0.1648, 0.4977, 0.7064], ["Nd", 0.3732, 0.6467, 0.7409], ["O", 0.761, 0.8662, 0.7641], ["O", 0.1737, 0.2681, 0.811], ["O", 0.9962, 0.4958, 0.6514], ["Nd", 0.089, 0.9765, 0.6734], ["Sc", 0.9079, 0.8286, 0.7805], ["Nd", 0.9564, 0.2597, 0.8005], ["O", 0.914, 0.8924, 0.9057], ["Nd", 0.9792, 0.2932, 0.6844], ["O", 0.0125, 0.9274, 0.7437], ["Sc", 0.804, 0.5039, 0.7995], ["Nd", 0.404, 0.4558, 0.8032], ["O", 0.1257, 0.483, 0.9002], ["Nd", 0.9539, 0.4757, 0.8659], ["Nd", 0.9572, 0.8749, 0.854]]}, "definitions": "The barrier for holes is the channel's valence edge less the insulator's, and that for electrons is the insulator's conduction edge less the channel's. By our own rule, the glass's valence edge passes over one filled level for every 20 anions, which in oxides usually puts it 0.2 to 0.7 eV under the highest, and with nitrogen can put it further. Its conduction edge passes over up to as many empty levels that are spread over fewer than ten atoms.", "run_times": ["r²SCAN and HSE06 on the channel's crystal in our DFT code (4 atoms): 11 s on 16 vCPUs (Intel Xeon).", "melt, quench and vibrations of the glass with PET-MAD, 6 runs (100 atoms): 854 to 1,808 s each on 4 vCPUs (AMD EPYC, Intel Xeon).", "r²SCAN relaxation of the glass in our DFT code, 6 runs (100 atoms): 264 to 701 s each on 16 vCPUs (AMD EPYC, Intel Xeon).", "levels of the glass in our DFT code, once with HSE06 and twice with dielectric-dependent PBE0, 6 runs (100 atoms): 231 to 474 s each on 16 vCPUs (AMD EPYC, Intel Xeon).", "melt and quench of the insulator on the channel with PET-MAD, 10 runs (277 atoms): 620 to 1,529 s each on 16 vCPUs (AMD EPYC, Intel Xeon).", "r²SCAN relaxation of the stack in our DFT code, 10 runs (367 atoms): 399 to 919 s each on 16 vCPUs (AMD EPYC, Intel Xeon)."]}